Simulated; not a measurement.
{"formula": "SrMgAu2Sn", "space_group": "I-4m2", "property": "plasma frequency and Fermi velocity", "method": {"name": "r²SCAN", "program": "The DFT code and BoltzTraP2 26.3.1", "known_error": "In our tests on 28 metals, its plasma frequencies missed the measured ones by 13% in the median and were mostly too high, most of all in the magnets Fe and FeSn, at 1.7 and 2.6 times the measured."}, "notes": ["BoltzTraP2 interpolated the bands from 161 irreducible k-points. The sums over the Fermi surface are at 300 K, without spin–orbit coupling. The plasma frequency is Drude's, unscreened. All electrons are taken to have one mean free path λ, which isn't calculated. Correlations that make electrons heavier are left out."], "values": {"plasma_frequency_eV": 4.86, "rms_fermi_velocity_1e5_m_per_s": 6.25, "resistivity_times_mean_free_path_1e-16_ohm_m2": 14.7, "lowest_plasma_frequency_eV": 4.83, "highest_plasma_frequency_eV": 4.87, "resistivity_times_mean_free_path_along_best_axis_1e-16_ohm_m2": 13.8, "resistivity_times_mean_free_path_along_worst_axis_1e-16_ohm_m2": 16.8}, "structure": {"cell": {"a": 4.474, "c": 12.065}, "sites": [["Sr", "2a", 0, 0, 0], ["Mg", "2c", 0, 0.5, 0.25], ["Au", "4e", 0, 0, 0.3862], ["Sn", "2d", 0, 0.5, 0.75]], "relaxed_in": "r²SCAN", "starting_structure": "a calculated one from the Alexandria database"}, "ground_state": {"method": "r²SCAN", "program": "dft", "energy_above_hull_meV_per_atom": 74, "magnetic_order": "none"}, "notes_on_the_results": {"notes": ["The plasma frequency is 4.87 eV in the ab plane and 4.83 along c, with a root mean square of 4.86. On their own k-mesh, these sums have 0.56 states per eV and atom at the Fermi level.", "The resistivity times λ is 13.8 × 10⁻¹⁶ Ω m² in the ab plane and 16.8 along c, with a harmonic mean of 14.7."]}, "run_times": {"this_property": ["r²SCAN single point with band energies, 3 runs (5 atoms, 400 k-points): from 16 s (bands at 87 k-points) to 26 s (bands at 320 k-points) on 4 vCPUs (AMD EPYC), summing to 63 s.", "BoltzTraP2, band interpolation and Boltzmann transport, 2 runs (5 atoms): 8 s (4 bands, 87 irreducible k-points) and 9 s (5 bands, 161 irreducible k-points) on 4 vCPUs (Intel Xeon).", "Together these used 5.3 vCPU-minutes."]}}